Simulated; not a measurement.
{"formula": "YPSe2S2", "space_group": "P-1", "property": "infrared spectrum", "method": {"name": "r²SCAN+rVV10, from the harmonic vibrations at Γ and the Born charges, with the response to a field in r²SCAN", "program": "dft", "known_error": "In our tests of r²SCAN on 200 measured infrared and Raman lines of 41 crystals, half of the frequencies were within 1.6% and nine in ten within 7%, soft ones worst, but no intensity was compared with a measurement."}, "notes": ["By symmetry, the optical modes are 18Ag, seen in Raman spectra alone; and 15Au, seen in infrared spectra alone.", "Only a few kinds of bond are examined in naming a mode's motion, so it may also stretch others.", "The lines are at their harmonic, transverse frequencies. Stability away from Γ wasn't calculated. Intensities are areas, averaged over directions and for a mole of the formula as it's written. A relative one has the largest as 100, and is null where symmetry forbids the line. Only the main shares of the kinetic energy are given.", "The remaining notes are on the crystal's structure and ground state.", "The gap in r²SCAN+rVV10 is typically 20 to 30% too narrow, by our tests."], "structure": {"cell": {"a": 6.524, "b": 6.733, "c": 6.853, "alpha": 86.01, "beta": 87.14, "gamma": 84.84}, "sites": [["Y", "2i", 0.2068, 0.2064, 0.0664], ["P", "2i", 0.3038, 0.7627, 0.795], ["Se", "2i", 0.1081, 0.5202, 0.7451], ["Se", "2i", 0.3777, 0.764, 0.1093], ["S", "2i", 0.1016, 0.0125, 0.7414], ["S", "2i", 0.4393, 0.2474, 0.3778]], "relaxed_in": "r²SCAN+rVV10", "starting_structure": "a calculated one from the Open Quantum Materials Database"}, "values": {"infrared_active_lines": 15, "strongest_line_cm-1": 588, "its_intensity_km_per_mol": 443, "total_intensity_km_per_mol": 1615, "highest_polar_longitudinal_frequency_cm-1": 611, "lines": [{"frequency_cm-1": 79, "symmetry": "Ag", "relative_intensity": null, "raman_active": true, "kinetic_energy": "Se 54%, Y 25%", "motion": "shifts PSe₂S₂ groups"}, {"frequency_cm-1": 79, "symmetry": "Au", "relative_intensity": 5, "raman_active": false, "kinetic_energy": "Se 50%, S 29%, Y 20%", "motion": "turns PSe₂S₂ groups"}, {"frequency_cm-1": 83, "symmetry": "Ag", "relative_intensity": null, "raman_active": true, "kinetic_energy": "Y 44%, Se 41%"}, {"frequency_cm-1": 89, "symmetry": "Ag", "relative_intensity": null, "raman_active": true, "kinetic_energy": "Y 36%, Se 29%, S 28%"}, {"frequency_cm-1": 95, "symmetry": "Au", "relative_intensity": 1, "raman_active": false, "kinetic_energy": "Se 53%, S 39%", "motion": "turns PSe₂S₂ groups"}, {"frequency_cm-1": 104, "symmetry": "Ag", "relative_intensity": null, "raman_active": true, "kinetic_energy": "Se 47%, Y 22%, S 19%", "motion": "shifts PSe₂S₂ groups"}, {"frequency_cm-1": 106, "symmetry": "Ag", "relative_intensity": null, "raman_active": true, "kinetic_energy": "Se 55%, Y 24%"}, {"frequency_cm-1": 118, "symmetry": "Ag", "relative_intensity": null, "raman_active": true, "kinetic_energy": "Se 74%, S 16%", "motion": "turns PSe₂S₂ groups"}, {"frequency_cm-1": 123, "symmetry": "Au", "relative_intensity": 2, "raman_active": false, "kinetic_energy": "Se 79%, S 16%"}, {"frequency_cm-1": 126, "symmetry": "Ag", "relative_intensity": null, "raman_active": true, "kinetic_energy": "Se 45%, S 32%, Y 22%"}, {"frequency_cm-1": 133, "symmetry": "Au", "relative_intensity": 10, "raman_active": false, "kinetic_energy": "Se 42%, Y 38%"}, {"frequency_cm-1": 146, "symmetry": "Ag", "relative_intensity": null, "raman_active": true, "kinetic_energy": "Se 69%, Y 21%", "motion": "turns PSe₂S₂ groups"}, {"frequency_cm-1": 149, "symmetry": "Au", "relative_intensity": 15, "raman_active": false, "kinetic_energy": "Se 62%, Y 25%"}, {"frequency_cm-1": 156, "symmetry": "Ag", "relative_intensity": null, "raman_active": true, "kinetic_energy": "Se 54%, S 27%", "motion": "bends PSe₂S₂ groups"}, {"frequency_cm-1": 157, "symmetry": "Au", "relative_intensity": 12, "raman_active": false, "kinetic_energy": "Se 42%, Y 37%"}, {"frequency_cm-1": 168, "symmetry": "Au", "relative_intensity": 33, "raman_active": false, "kinetic_energy": "Y 55%, Se 25%, S 16%"}, {"frequency_cm-1": 170, "symmetry": "Ag", "relative_intensity": null, "raman_active": true, "kinetic_energy": "Y 54%, Se 36%"}, {"frequency_cm-1": 203, "symmetry": "Au", "relative_intensity": 15, "raman_active": false, "kinetic_energy": "S 63%", "motion": "bends PSe₂S₂ groups"}, {"frequency_cm-1": 206, "symmetry": "Ag", "relative_intensity": null, "raman_active": true, "kinetic_energy": "S 61%, P 16%", "motion": "bends PSe₂S₂ groups"}, {"frequency_cm-1": 229, "symmetry": "Au", "relative_intensity": 21, "raman_active": false, "kinetic_energy": "S 62%, Se 20%", "motion": "bends PSe₂S₂ groups"}, {"frequency_cm-1": 238, "symmetry": "Ag", "relative_intensity": null, "raman_active": true, "kinetic_energy": "S 75%", "motion": "bends PSe₂S₂ groups"}, {"frequency_cm-1": 252, "symmetry": "Au", "relative_intensity": 6, "raman_active": false, "kinetic_energy": "S 81%", "motion": "bends PSe₂S₂ groups"}, {"frequency_cm-1": 258, "symmetry": "Ag", "relative_intensity": null, "raman_active": true, "kinetic_energy": "S 74%, Y 18%", "motion": "bends PSe₂S₂ groups"}, {"frequency_cm-1": 264, "symmetry": "Ag", "relative_intensity": null, "raman_active": true, "kinetic_energy": "S 78%, Se 17%", "motion": "bends PSe₂S₂ groups"}, {"frequency_cm-1": 272, "symmetry": "Au", "relative_intensity": 25, "raman_active": false, "kinetic_energy": "S 60%, Se 19%, Y 17%", "motion": "bends PSe₂S₂ groups"}, {"frequency_cm-1": 312, "symmetry": "Ag", "relative_intensity": null, "raman_active": true, "kinetic_energy": "S 50%, Se 29%, P 20%", "motion": "stretches P–Se symmetrically"}, {"frequency_cm-1": 318, "symmetry": "Au", "relative_intensity": 4, "raman_active": false, "kinetic_energy": "S 52%, Se 26%, P 19%", "motion": "stretches P–Se symmetrically"}, {"frequency_cm-1": 439, "symmetry": "Au", "relative_intensity": 73, "raman_active": false, "kinetic_energy": "P 81%", "motion": "stretches P–Se antisymmetrically"}, {"frequency_cm-1": 442, "symmetry": "Ag", "relative_intensity": null, "raman_active": true, "kinetic_energy": "P 82%", "motion": "stretches P–Se antisymmetrically"}, {"frequency_cm-1": 506, "symmetry": "Au", "relative_intensity": 42, "raman_active": false, "kinetic_energy": "P 56%, S 42%", "motion": "stretches P–S"}, {"frequency_cm-1": 507, "symmetry": "Ag", "relative_intensity": null, "raman_active": true, "kinetic_energy": "P 55%, S 43%", "motion": "stretches P–S"}, {"frequency_cm-1": 588, "symmetry": "Au", "relative_intensity": 100, "raman_active": false, "kinetic_energy": "P 61%, S 39%", "motion": "stretches P–S antisymmetrically"}, {"frequency_cm-1": 594, "symmetry": "Ag", "relative_intensity": null, "raman_active": true, "kinetic_energy": "P 61%, S 38%", "motion": "stretches P–S antisymmetrically"}]}, "ground_state": {"method": "r²SCAN+rVV10", "program": "dft", "energy_above_hull_meV_per_atom": 5, "magnetic_order": "none"}, "notes_on_the_results": {"notes": ["The Born charges, as means over directions and each element's atoms, are 3.27 for Y, 2.38 for P, −1.35 for Se and −1.47 for S. A line's dipole needn't follow from the mean Born charges, since their principal values run from 2.01 to 4.34 for Y, from 1.34 to 3.32 for P, from −2.01 to −0.56 for Se and from −2.44 to −0.60 for S."]}, "run_times": {"this_property": ["r²SCAN+rVV10 finite-difference Γ-point phonons with their ground state (12 atoms, 48 k-points): 1.9 min on 16 vCPUs (AMD EPYC).", "r²SCAN DFPT permittivity and Born charges with their ground state (12 atoms, 48 k-points, further k-points of its own for the field's response): 28 s on 16 vCPUs (AMD EPYC).", "Together these used 38 vCPU-minutes."]}}